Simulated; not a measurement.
{"defect": "interstitial O", "place": "0.1 Å into the amorphous SiO₂ from interface 2, 4H-SiC(1-100) under SiO₂", "stack": "SiO₂ on 4H-SiC(1-100)", "series": ["interstitial O in a stack of SiO₂ on 4H-SiC(1-100), by its depth at interface 2, 4H-SiC(1-100) under SiO₂"], "model": "The clean cell has 265 atoms and is 12.3 × 10.1 Å in the plane. It repeats 13 Å of 4H-SiC and 12 Å of amorphous SiO₂, with no vacuum. In the plane the 4H-SiC has r²SCAN's lattice constant (a = 3.078 Å). The film is one small, fully bonded network of about 2.2 g/cm³, which stands in for the glass. Interface 1 has seven Si–O, four C–Si and three C–O bonds to the film. Interface 2 has seven Si–O, five C–Si and two C–O bonds to the film. The cell is one of 48 networks that were annealed by switching bonds under a model of springs, with four H atoms on chosen sorts of site. The learned potential PET-MAD relaxed the lowest, and r²SCAN chose among eight for a low energy, a clean gap, a small field in the channel and a usual density. The cell was aged until 47 anneals and pushes with PET-MAD proposed nothing that r²SCAN put 0.01 eV lower. r²SCAN then relaxed its atoms and its period. A real interface has many local structures, and this is only one.", "method": "Plane-wave PAW DFT in our DFT code, with waves that fade out about a cutoff of 510 eV and end at 561, the one k-point (¼, ¼, ¼) and 0.01 eV of Gaussian smearing. The meta-GGA r²SCAN and the screened hybrid HSE06 each relaxed all the atoms, at a fixed lattice. The learned potential PET-MAD, which knows no charge, relaxed 76 starts near this site and proposed 28 forms. Rough neutral single points, and then the relaxed states' orbitals, suggested which charges could be stable with the Fermi level between about -1.6 and 4.7 eV on HSE06's scale below. No charge past ±4 was tried, nor past ±2 in a cell that differs from the clean one only by an O atom or an added H. r²SCAN relaxed the likeliest forms, and some that were built by rule, with the charge +2, +1, 0, −1 or −2. In each charge that it held, it also relaxed any new form among the lowest two that another learned potential found from those forms and 32 or more distortions. That search had two rounds, whose starts and forms are counted together, repeats included. The second had more and other distortions, and handed up to twice as many forms to r²SCAN. HSE06 relaxed the lowest of them and further starts, with the charge +2, +1, 0, −1 or −2. Each charge's lowest state was then solved again, in every functional, with a free spin and a search for lower electronic states. A charge counts only if it stays at the defect. Its periodic images are removed by this study's own solution of Komsa and Pasquarello's model, with a Gaussian charge and a fitted dipole between layers of calculated permittivity, lined up at the far atoms. As a check, HSE06 relaxed each state again in a cell of twice the area, without that search. A layer's band edges are calculated apart, in the same functional on a k-mesh, and lined up by the potential at its inner atoms. They are the bulk material's, and lack a thin layer's confinement, though a monolayer's are those of the lone sheet. A crystal's have r²SCAN's shift from spin–orbit coupling, which nothing else has, and a glass's lie in the tails of its bands. No energy has vibrations or temperature.", "known_errors": "Against 10 measured levels of dangling bonds at Si and SiC under SiO₂, HSE06 was 0.58 eV off on average (28% of the gap). That failed our check, as it did no better between like cases than predicting no change. On Si its +1/0 levels were on average 0.31 eV too low (28%), and its 0/−1 levels 0.13 eV too high (12%). On SiC those of a C adatom over a second-layer C, which may not be the measured centre, were 2.01 eV too high (62%). On the hollow site, which was tried afterwards, its +1/0 level was 0.43 eV too low (13%), and its 0/−1 level 0.92 eV too high (28%). Against 46 measured levels of main-group defects in bulk crystals, placed in the middle of such stacks' channels, HSE06 gave a value for 43, and was 0.13 eV off on average (7% of the gap). That missed our marks, but beat predicting no change between like cases. Against 24 measured levels of transition metals placed likewise, HSE06 was 0.18 eV off on average (13% of the gap). That passed our check. Against 9 measured levels in insulators, which are less surely assigned, HSE06 gave a value for 7, and was 0.54 eV off on average (8% of the insulator's calculated gap), mostly too low. That missed our marks, but beat predicting no change between like cases. Against 36 measured valence offsets at insulators, HSE06 was 0.73 eV off on average (36% of their size), mostly too low. That missed our marks, but beat predicting no change between like cases. HSE06's isotropic hyperfine couplings were a median of 22% from 9 measured ones. That missed our marks, but beat predicting no change between like cases. A 4×4 k-mesh moved r²SCAN's formation energies of seven defects by up to 0.03 eV (about 1%) in a stack on Si that is 12 Å wide, and a Si vacancy's by 0.18 eV (about 5%) in one of 11 Å. The search for forms had one round unless the method says two, and it can miss a lower one, above all in a glass. After one round, a harder search put some charge over 0.1 eV lower in r²SCAN in 18 of 70 random defects, by 0.55 eV on average (19% of those formation energies) and up to 1.3. After two, a third round did so in 8 of 50 others, by 0.47 eV on average (23% of those formation energies) and up to 1.0. A state with fewer than two unpaired electrons had our DFT code's light search for lower electronic states, and its standard one lowered none of 180 such states. In 139 defects, VASP's r²SCAN levels on the same structures differed by 0.02 eV on average (0.8% of the first layer's HSE06 gap).", "notes": ["In HSE06 these atoms have left their sites in the clean stack, by up to 2.3 Å: in charge +2 and +1, C6. The energies and levels of such a charge include that rearrangement.", "In charge +2 the atoms ended in different forms in HSE06 and r²SCAN, so part of their difference is one of structure.", "In HSE06's charge −1 and −2 the defect's rebonding has left C39 short of a bond, about 4 Å away and 2.9 Å into the 4H-SiC from interface 2, 4H-SiC(1-100) under SiO₂. A carrier on such an atom counts as staying at the defect, but the place given and the model of the images don't follow it there. ", "In HSE06's charge +2 the added atom has displaced one of the stack's own, which leaves O213 as the interstitial. ", "In HSE06's charge +1 the added atom has pushed one of the stack's own over 2 Å away. The place given is the added atom's, and the trap may lie several Å from it.", "The defect may have further levels in its own layer's wider gap, since a charge whose orbital lies in the bands of 4H-SiC can't be kept on it here.", "In charge +2 it lies 2.1 Å into the amorphous SiO₂ from interface 2, 4H-SiC(1-100) under SiO₂.", "In charge −2 it lies 1.2 Å into the amorphous SiO₂ from interface 2, 4H-SiC(1-100) under SiO₂.", "At a level outside the gap of 4H-SiC, one of the two charges would in time give its carrier to those bands. It stays at the defect here, since this thin cell's gap is wider or its own atoms hold it."], "conventions": "Edges, levels and orbitals count from each functional's own valence edge of 4H-SiC, where that layer comes nearest to the defect. A formation energy has the Fermi level there, and exchanges atoms with O₂ molecules. Atoms keep their numbers in the clean stack. The near atoms' places count from the defect's centre, with z across the layers. Each is at its periodic image nearest that, so a bond may cross the cell's edge. An IAO charge is an atom's charge in our DFT code's intrinsic atomic orbitals. A distortion includes any shift of whole layers against each other, which so small a cell can exaggerate.", "band_edges_eV": {"HSE06": {"4H-SiC": {"valence": 0.0, "conduction": 3.13}, "amorphous SiO₂": {"valence": -2.5, "conduction": 4.98}}, "HISS": {"4H-SiC": {"valence": 0.0, "conduction": 3.67}, "amorphous SiO₂": {"valence": -2.81, "conduction": 5.73}}, "TASK": {"4H-SiC": {"valence": 0.0, "conduction": 2.96}, "amorphous SiO₂": {"valence": -2.3, "conduction": 6.2}}, "r²SCAN": {"4H-SiC": {"valence": 0.0, "conduction": 2.6}, "amorphous SiO₂": {"valence": -2.07, "conduction": 4.29}}, "G₀W₀ from HSE06, in the bulk crystal, on HSE06's scale, with no like correction to the defect's levels": {"known_error": "G₀W₀'s edges aren't shown to be better than the hybrids'. It has no vertex terms or vibrations, its gap of Si is 1.41 eV, or 26% over the 1.12 measured at room temperature, and a start from r²SCAN made seven crystals' gaps 6 to 15% narrower.", "4H-SiC": {"valence": -0.68, "conduction": 3.01}}}, "lowest held charges as the Fermi level rises through the gap of 4H-SiC": {"HSE06": ["+2", "+1", "0", "−2"], "HISS": ["+2", "+1", "0", "−2"], "TASK": ["+2", "+1", "0", "−2"], "r²SCAN": ["+2", "+1", "0", "−2"]}, "charge_transition_levels": [{"charges": "+2/+1", "eV": {"HSE06": 0.82, "HISS": 1.05, "TASK": 0.25, "r²SCAN": 0.3}, "against 4H-SiC": {"in the gap": ["HSE06", "HISS", "TASK", "r²SCAN"]}, "in_HSE06": {"both_charges_can_be_the_lowest": true, "mass_weighted_distortion_angstrom_root_u": 12.2, "note": "The two charges differ in their bonds, so the distortion and any relaxation energy include that rebonding, which may have a barrier.", "from the edges of 4H-SiC, eV": {"over_valence": 0.82, "under_conduction": 2.31}, "from the edges of amorphous SiO₂, eV": {"over_valence": 3.32, "under_conduction": 4.16}, "at the fixed atoms of charge +2": {"vertical_level_eV": 2.18, "relaxation_energy_eV": 1.36}, "at the fixed atoms of charge +1": {"vertical_level_eV": 0.07, "relaxation_energy_eV": 0.75}, "eV in a cell of twice the area": 0.73}}, {"charges": "+1/0", "eV": {"HSE06": 1.18, "HISS": 1.46, "TASK": 1.07, "r²SCAN": 0.97}, "against 4H-SiC": {"in the gap": ["HSE06", "HISS", "TASK", "r²SCAN"]}, "in_HSE06": {"both_charges_can_be_the_lowest": true, "mass_weighted_distortion_angstrom_root_u": 13.0, "note": "The two charges differ in their bonds, so the distortion and any relaxation energy include that rebonding, which may have a barrier.", "from the edges of 4H-SiC, eV": {"over_valence": 1.18, "under_conduction": 1.95}, "from the edges of amorphous SiO₂, eV": {"over_valence": 3.68, "under_conduction": 3.79}, "at the fixed atoms of charge +1": {"vertical_level_eV": 2.85, "relaxation_energy_eV": 1.67}, "at the fixed atoms of charge 0": {"vertical_level_eV": -0.09, "relaxation_energy_eV": 1.27}, "eV in a cell of twice the area": 1.3}}, {"charges": "0/−1", "eV": {"HSE06": 3.42, "HISS": 3.75, "TASK": 2.6, "r²SCAN": 2.74}, "against 4H-SiC": {"over the conduction edge": ["HSE06", "HISS", "r²SCAN"], "in the gap": ["TASK"]}, "in_HSE06": {"both_charges_can_be_the_lowest": false, "mass_weighted_distortion_angstrom_root_u": 12.5, "note": "The two charges differ in their bonds, so the distortion and any relaxation energy include that rebonding, which may have a barrier.", "from the edges of 4H-SiC, eV": {"over_valence": 3.42, "under_conduction": -0.28}, "from the edges of amorphous SiO₂, eV": {"over_valence": 5.91, "under_conduction": 1.56}, "at the fixed atoms of charge −1": {"vertical_level_eV": 0.63, "relaxation_energy_eV": 2.79}, "eV in a cell of twice the area": 3.46}}, {"charges": "0/−2", "eV": {"HSE06": 3.11, "HISS": 3.51, "TASK": 2.52, "r²SCAN": 2.57}, "against 4H-SiC": {"in the gap": ["HSE06", "HISS", "TASK", "r²SCAN"]}, "in_HSE06": {"both_charges_can_be_the_lowest": true, "mass_weighted_distortion_angstrom_root_u": 13.2, "note": "The two charges differ in their bonds, so the distortion and any relaxation energy include that rebonding, which may have a barrier.", "from the edges of 4H-SiC, eV": {"over_valence": 3.11, "under_conduction": 0.03}, "from the edges of amorphous SiO₂, eV": {"over_valence": 5.6, "under_conduction": 1.87}, "eV in a cell of twice the area": 3.17}}, {"charges": "−1/−2", "eV": {"HSE06": 2.8, "HISS": 3.27, "TASK": 2.43, "r²SCAN": 2.41}, "against 4H-SiC": {"in the gap": ["HSE06", "HISS", "TASK", "r²SCAN"]}, "in_HSE06": {"both_charges_can_be_the_lowest": false, "mass_weighted_distortion_angstrom_root_u": 1.8, "from the edges of 4H-SiC, eV": {"over_valence": 2.8, "under_conduction": 0.34}, "from the edges of amorphous SiO₂, eV": {"over_valence": 5.29, "under_conduction": 2.18}, "at the fixed atoms of charge −1": {"vertical_level_eV": 3.44, "relaxation_energy_eV": 0.65}, "at the fixed atoms of charge −2": {"vertical_level_eV": 2.22, "relaxation_energy_eV": 0.58}, "eV in a cell of twice the area": 2.88}}], "U = E(q+1) + E(q−1) − 2E(q), in eV, by q": {"+1": {"HSE06": 0.36, "HISS": 0.41, "TASK": 0.82, "r²SCAN": 0.67}, "0": {"HSE06": 2.23, "HISS": 2.29, "TASK": 1.54, "r²SCAN": 1.77}, "−1": {"HSE06": -0.62, "HISS": -0.49, "TASK": -0.17, "r²SCAN": -0.32}}, "charge_states": [{"charge": "+2", "formation_energy_eV": {"HSE06": -3.3, "HISS": -4.08, "r²SCAN": -2.62}, "in_HSE06": {"net_spin_moment_mu_B": 0, "atoms": [{"atom": "O266", "bonds_angstrom": {"Si4": 1.77, "Si18": 1.795, "Si23": 1.808}, "bond_angles_degrees": [114.9, 115.8, 122.4], "iao_charge": -0.79}, {"atom": "Si4", "bonds_angstrom": {"O266": 1.77, "C16": 1.809, "C22": 1.833, "C6": 1.868}, "bond_angles_degrees": [88.8, 110.7, 110.7, 112.1, 114.4, 116.8], "iao_charge": 1.22, "iao_charge_in_the_clean_stack": 1.28}, {"atom": "O213", "bonds_angstrom": {"C6": 1.249, "Si191": 1.729}, "bond_angles_degrees": [115.3], "iao_charge": -0.43, "iao_charge_in_the_clean_stack": -0.89}, {"atom": "C6", "bonds_angstrom": {"O213": 1.249, "O234": 1.286, "Si4": 1.868}, "bond_angles_degrees": [114.6, 121.9, 122.9], "iao_charge": 0.34, "iao_charge_in_the_clean_stack": -0.58}, {"atom": "Si18", "bonds_angstrom": {"O266": 1.795, "C39": 1.838, "C20": 1.848, "C5": 1.873}, "bond_angles_degrees": [95.4, 109.7, 110.5, 110.7, 113.6, 115.9], "iao_charge": 1.22, "iao_charge_in_the_clean_stack": 1.03}, {"atom": "Si23", "bonds_angstrom": {"O266": 1.808, "C40": 1.841, "C24": 1.855, "C8": 1.901}, "bond_angles_degrees": [96.0, 109.6, 111.3, 111.3, 113.2, 114.1], "iao_charge": 1.2, "iao_charge_in_the_clean_stack": 1.04}], "new_bonds_angstrom": {"Si4–O266": 1.77, "C6–O213": 1.25, "Si18–O266": 1.79, "Si23–O266": 1.81}, "broken_bonds_angstrom": {"Si4–O213": 2.74, "C6–Si18": 3.77, "C6–Si23": 3.68}, "largest_move_of_a_host_atom_angstrom": {"within 5 Å": 2.1, "beyond": 0.59}, "included_correction_for_periodic_images_eV": 0.49, "near_atoms_angstrom": {"O266": [0.8, -0.46, 0.88], "Si18": [-0.77, 0.26, 1.37], "C5": [-2.16, -0.36, 0.27], "O234": [1.44, -0.84, -1.53], "Si4": [0.78, -2.22, 0.66], "C6": [0.9, -1.95, -1.18], "C20": [-0.66, 2.1, 1.3], "Si182": [-2.16, 0.58, -1.41], "O258": [-1.08, 0.01, -2.5], "Si23": [2.39, 0.26, 1.36], "Si196": [-0.53, 2.85, -0.41], "O248": [0.95, 2.57, -1.09], "O264": [-1.7, 2.15, -1.26], "C39": [-0.74, -0.42, 3.08], "Si3": [-2.33, -2.26, 0.31], "C16": [-0.78, -2.95, 1.21], "C24": [2.34, 2.11, 1.3], "O213": [0.63, -2.86, -2.0], "C8": [3.82, -0.52, 0.38], "C40": [2.38, -0.41, 3.07], "C22": [2.32, -2.97, 1.32], "Si191": [1.25, -2.63, -3.59]}}, "change of HSE06's formation energy in a cell of twice the area, eV": -0.02, "higher_forms_without_the_electronic_search": {"HSE06": [{"eV_higher": 0.15, "net_spin_moment_mu_B": 0, "new_bonds_angstrom": {"Si4–O234": 1.6, "Si4–O266": 1.79, "C6–C16": 1.48, "C6–C22": 1.46, "Si18–O266": 1.72, "Si23–O266": 1.85}, "broken_bonds_angstrom": {"Si4–C16": 2.74, "Si4–C22": 2.87, "C6–Si18": 3.44, "C6–Si23": 3.33, "C6–O234": 3.28}}], "r²SCAN": [{"eV_higher": 0.13, "net_spin_moment_mu_B": 0, "new_bonds_angstrom": {"Si4–O266": 1.77, "C6–O213": 1.26, "Si18–O266": 1.79, "Si23–O266": 1.81}, "broken_bonds_angstrom": {"Si4–O213": 2.74, "C6–Si18": 3.77, "C6–Si23": 3.68}}, {"eV_higher": 0.74, "net_spin_moment_mu_B": 0, "new_bonds_angstrom": {"C6–O266": 1.35, "Si18–O266": 1.83, "Si23–O266": 1.89}, "broken_bonds_angstrom": {"C6–Si18": 2.84, "C6–Si23": 2.57}}, {"eV_higher": 0.9, "net_spin_moment_mu_B": 0, "new_bonds_angstrom": {"Si4–O266": 1.88, "C6–O266": 1.34, "Si18–O266": 1.9}, "broken_bonds_angstrom": {"Si4–C6": 2.66, "C6–Si18": 2.75}}]}}, {"charge": "+1", "formation_energy_eV": {"HSE06": -2.48, "HISS": -3.03, "r²SCAN": -2.32}, "in_HSE06": {"net_spin_moment_mu_B": 1, "atoms": [{"atom": "O266", "bonds_angstrom": {"Si18": 1.707, "Si23": 1.816, "Si4": 1.84}, "bond_angles_degrees": [110.1, 123.4, 124.6], "iao_charge": -0.8}, {"atom": "C6", "bonds_angstrom": {"C22": 1.517, "C16": 1.562, "Si4": 1.806}, "bond_angles_degrees": [109.1, 120.5, 129.6], "iao_charge": -0.33, "iao_charge_in_the_clean_stack": -0.58}, {"atom": "Si4", "bonds_angstrom": {"O234": 1.611, "O213": 1.619, "C6": 1.806, "O266": 1.84}, "bond_angles_degrees": [82.9, 88.3, 100.1, 103.2, 143.3, 154.2], "iao_charge": 1.59, "iao_charge_in_the_clean_stack": 1.28}, {"atom": "C16", "bonds_angstrom": {"C6": 1.562, "Si14": 1.896, "Si37": 1.96, "Si3": 2.01}, "bond_angles_degrees": [103.9, 106.1, 106.3, 107.1, 107.9, 124.5], "iao_charge": -0.75, "iao_charge_in_the_clean_stack": -1.08}, {"atom": "C22", "bonds_angstrom": {"C6": 1.517, "Si21": 1.85, "Si38": 1.875, "Si7": 1.905}, "bond_angles_degrees": [103.7, 105.2, 107.8, 110.9, 111.8, 117.3], "iao_charge": -0.79, "iao_charge_in_the_clean_stack": -1.09}, {"atom": "Si18", "bonds_angstrom": {"O266": 1.707, "C20": 1.84, "C39": 1.844, "C5": 1.868}, "bond_angles_degrees": [102.6, 105.1, 106.9, 112.4, 113.7, 114.8], "iao_charge": 1.24, "iao_charge_in_the_clean_stack": 1.03}, {"atom": "Si23", "bonds_angstrom": {"O266": 1.816, "C24": 1.849, "C40": 1.872, "C8": 1.914}, "bond_angles_degrees": [104.0, 104.6, 104.7, 110.8, 116.0, 116.2], "iao_charge": 1.19, "iao_charge_in_the_clean_stack": 1.04}, {"atom": "O234", "bonds_angstrom": {"Si4": 1.611, "Si168": 1.616}, "bond_angles_degrees": [124.8], "iao_charge": -0.89, "iao_charge_in_the_clean_stack": -0.66}], "new_bonds_angstrom": {"Si4–O234": 1.61, "Si4–O266": 1.84, "C6–C16": 1.56, "C6–C22": 1.52, "Si18–O266": 1.71, "Si23–O266": 1.82}, "broken_bonds_angstrom": {"Si4–C16": 2.75, "Si4–C22": 2.89, "C6–Si18": 3.48, "C6–Si23": 3.33, "C6–O234": 3.24}, "largest_move_of_a_host_atom_angstrom": {"within 5 Å": 2.27, "beyond": 0.47}, "hirshfeld_spins": {"C6": 0.53}, "hyperfine_couplings_MHz": [{"atom": "C6", "isotope": "C-13", "isotropic": 107.9, "principal_values": [37.9, 40.1, 245.7]}, {"atom": "Si38", "isotope": "Si-29", "isotropic": -69.4, "principal_values": [-81.9, -63.3, -63.0]}, {"atom": "Si4", "isotope": "Si-29", "isotropic": 59.4, "principal_values": [56.8, 59.7, 61.8]}, {"atom": "O266", "isotope": "O-17", "isotropic": -35.6, "principal_values": [-47.8, -29.7, -29.3]}], "localised_orbitals": [{"eV": 0.3, "spin": "up", "filling": 1.0, "share_on_the_near_atoms": 0.68, "largest_shares": {"C6": 0.42, "C22": 0.09, "C16": 0.08}}, {"eV": 2.71, "spin": "down", "filling": 0.0, "share_on_the_near_atoms": 0.61, "largest_shares": {"C6": 0.37}}], "included_correction_for_periodic_images_eV": 0.12, "near_atoms_angstrom": {"O266": [0.69, -0.17, 0.61], "Si18": [-0.79, 0.28, 1.34], "Si4": [0.83, -1.51, -0.64], "C5": [-2.16, -0.38, 0.25], "O234": [1.7, -0.41, -1.43], "C20": [-0.7, 2.12, 1.31], "Si182": [-2.17, 0.58, -1.41], "Si23": [2.33, 0.25, 1.26], "O258": [-1.08, 0.03, -2.49], "Si196": [-0.54, 2.84, -0.41], "C6": [0.88, -2.7, 0.71], "O248": [0.93, 2.57, -1.09], "O264": [-1.72, 2.15, -1.25], "O213": [0.27, -2.46, -1.83], "C39": [-0.73, -0.44, 3.04], "Si3": [-2.23, -2.31, 0.29], "C16": [-0.57, -3.01, 1.18], "C24": [2.33, 2.1, 1.3], "C40": [2.34, -0.44, 3.0], "Si168": [3.07, -0.71, -2.22], "C8": [3.82, -0.57, 0.39], "Si37": [-0.72, -2.34, 3.02], "C22": [2.2, -3.07, 1.36], "Si38": [2.33, -2.35, 3.09], "Si7": [3.79, -2.46, 0.51], "Si14": [-0.71, -4.9, 1.26], "Si21": [2.33, -4.91, 1.37]}}, "change of HSE06's formation energy in a cell of twice the area, eV": -0.11, "higher_forms_without_the_electronic_search": {"r²SCAN": [{"eV_higher": 0.28, "net_spin_moment_mu_B": 1, "new_bonds_angstrom": {"C6–O266": 1.42, "Si18–O266": 1.78, "Si23–O266": 1.79}, "broken_bonds_angstrom": {"C6–Si18": 2.76, "C6–Si23": 2.67}}, {"eV_higher": 0.49, "net_spin_moment_mu_B": 1, "new_bonds_angstrom": {"Si4–O266": 1.81, "C6–O213": 1.33, "Si18–O266": 1.78, "Si23–O266": 1.77}, "broken_bonds_angstrom": {"Si4–O213": 2.72, "C6–Si18": 3.6, "C6–Si23": 3.71}}, {"eV_higher": 0.67, "net_spin_moment_mu_B": 1, "new_bonds_angstrom": {"C6–O266": 1.32, "Si18–O266": 1.65}, "broken_bonds_angstrom": {"C6–Si18": 2.76}}]}}, {"charge": "0", "formation_energy_eV": {"HSE06": -1.3, "HISS": -1.57, "r²SCAN": -1.35}, "in_HSE06": {"net_spin_moment_mu_B": 0, "atoms": [{"atom": "O266", "bonds_angstrom": {"C6": 1.365, "Si18": 1.618}, "bond_angles_degrees": [130.5], "iao_charge": -0.64}, {"atom": "C6", "bonds_angstrom": {"O266": 1.365, "O234": 1.411, "Si23": 1.897, "Si4": 1.922}, "bond_angles_degrees": [101.9, 103.5, 108.1, 112.1, 113.3, 116.9], "iao_charge": -0.1, "iao_charge_in_the_clean_stack": -0.58}, {"atom": "Si18", "bonds_angstrom": {"O266": 1.618, "C20": 1.852, "C5": 1.854, "C39": 1.874}, "bond_angles_degrees": [89.0, 101.0, 110.4, 114.9, 117.2, 122.8], "iao_charge": 1.25, "iao_charge_in_the_clean_stack": 1.03}], "new_bonds_angstrom": {"C6–O266": 1.37, "Si18–O266": 1.62}, "broken_bonds_angstrom": {"C6–Si18": 2.71}, "largest_move_of_a_host_atom_angstrom": {"within 5 Å": 0.52, "beyond": 0.44}, "localised_orbitals": [{"eV": 0.22, "spin": "both", "filling": 1.0, "share_on_the_near_atoms": 0.68, "largest_shares": {"C6": 0.19, "O266": 0.17, "O234": 0.1, "Si23": 0.08}}], "included_correction_for_periodic_images_eV": 0.0, "near_atoms_angstrom": {"O266": [0.0, 0.0, 0.0], "C6": [1.25, -0.56, -0.03], "Si18": [-0.96, 0.37, 1.25], "O234": [1.68, -0.24, -1.33], "C5": [-2.4, -0.29, 0.29], "Si4": [0.9, -2.44, 0.19], "C20": [-0.76, 2.21, 1.32], "Si182": [-2.27, 0.63, -1.38], "Si23": [2.45, 0.24, 1.21], "O258": [-1.27, 0.04, -2.5], "Si196": [-0.59, 2.9, -0.41], "O248": [0.89, 2.65, -1.1], "C39": [-0.74, -0.38, 2.95], "O264": [-1.77, 2.19, -1.25], "C16": [-0.72, -2.89, 1.08], "Si3": [-2.33, -2.2, 0.28], "O213": [0.77, -2.98, -1.35]}}, "change of HSE06's formation energy in a cell of twice the area, eV": 0.01, "higher_forms_without_the_electronic_search": {"r²SCAN": [{"eV_higher": 0.68, "net_spin_moment_mu_B": 0, "new_bonds_angstrom": {"Si4–O234": 1.62, "C6–C16": 1.59, "C6–C22": 1.56, "Si18–O266": 1.63, "Si23–O266": 1.64}, "broken_bonds_angstrom": {"Si4–C16": 2.7, "Si4–C22": 2.83, "C6–Si18": 3.58, "C6–Si23": 3.57, "C6–O234": 3.02}}, {"eV_higher": 0.74, "net_spin_moment_mu_B": 0, "new_bonds_angstrom": {"Si4–O266": 1.6, "C6–O266": 1.36}, "broken_bonds_angstrom": {"Si4–C6": 2.74}}, {"eV_higher": 0.88, "net_spin_moment_mu_B": 0, "new_bonds_angstrom": {"Si4–O266": 2.13, "C6–C8": 1.52, "Si18–O266": 1.63, "Si23–O266": 1.71}, "broken_bonds_angstrom": {"C6–Si18": 3.91, "C8–Si23": 2.68}}, {"eV_higher": 1.17, "net_spin_moment_mu_B": 0, "new_bonds_angstrom": {"C6–O266": 1.52, "Si18–O266": 1.73, "Si23–O266": 1.73}, "broken_bonds_angstrom": {"C6–Si18": 2.64, "C6–Si23": 2.81}}, {"eV_higher": 1.35, "net_spin_moment_mu_B": 0, "new_bonds_angstrom": {"C5–C39": 1.76, "Si18–O266": 1.62, "Si182–O266": 1.6}, "broken_bonds_angstrom": {"C5–Si182": 3.79, "Si18–C39": 2.65}}, {"eV_higher": 2.47, "net_spin_moment_mu_B": 0, "new_bonds_angstrom": {"C6–O266": 1.44, "O234–O266": 1.46}, "broken_bonds_angstrom": {"C6–O234": 2.37}}]}}, {"charge": "−1", "formation_energy_eV": {"HSE06": 2.11, "HISS": 2.18, "r²SCAN": 1.38}, "in_HSE06": {"net_spin_moment_mu_B": 1, "atoms": [{"atom": "O266", "bonds_angstrom": {"Si182": 1.583, "Si18": 1.712}, "bond_angles_degrees": [136.2], "iao_charge": -0.94}, {"atom": "C5", "bonds_angstrom": {"Si3": 1.807, "Si17": 1.811, "Si18": 1.824}, "bond_angles_degrees": [118.4, 119.6, 121.2], "iao_charge": -0.89, "iao_charge_in_the_clean_stack": -1.11}, {"atom": "Si182", "bonds_angstrom": {"O266": 1.583, "O258": 1.596, "O243": 1.614, "O264": 1.63}, "bond_angles_degrees": [102.4, 103.9, 109.5, 111.5, 112.4, 116.9], "iao_charge": 1.82, "iao_charge_in_the_clean_stack": 1.67}, {"atom": "Si18", "bonds_angstrom": {"O266": 1.712, "C5": 1.824, "C20": 1.912, "C6": 1.923}, "bond_angles_degrees": [84.9, 88.6, 98.0, 116.3, 119.0, 124.6], "iao_charge": 1.2, "iao_charge_in_the_clean_stack": 1.03}, {"atom": "C39", "bonds_angstrom": {"Si50": 1.839, "Si37": 1.858, "Si49": 1.864}, "bond_angles_degrees": [108.1, 108.5, 109.9], "iao_charge": -1.1, "iao_charge_in_the_clean_stack": -1.05}], "new_bonds_angstrom": {"Si18–O266": 1.71, "Si182–O266": 1.58}, "broken_bonds_angstrom": {"C5–Si182": 3.19, "Si18–C39": 2.4}, "largest_move_of_a_host_atom_angstrom": {"within 5 Å": 1.25, "beyond": 0.27}, "hirshfeld_spins": {"C5": 0.55}, "hyperfine_couplings_MHz": [{"atom": "C5", "isotope": "C-13", "isotropic": 62.3, "principal_values": [-2.5, -2.2, 191.7]}, {"atom": "C39", "isotope": "C-13", "isotropic": 40.8, "principal_values": [36.1, 36.3, 49.9]}, {"atom": "O266", "isotope": "O-17", "isotropic": -19.8, "principal_values": [-42.1, -8.7, -8.6]}, {"atom": "Si17", "isotope": "Si-29", "isotropic": 35.3, "principal_values": [34.5, 34.7, 36.7]}], "localised_orbitals": [{"eV": 0.91, "spin": "up", "filling": 1.0, "share_on_the_near_atoms": 0.52, "largest_shares": {"C5": 0.38, "C39": 0.2}}, {"eV": 3.42, "spin": "down", "filling": 0.0, "share_on_the_near_atoms": 0.64, "largest_shares": {"C5": 0.47, "Si3": 0.07}}], "included_correction_for_periodic_images_eV": 0.08, "near_atoms_angstrom": {"Si18": [-0.72, 0.31, 0.68], "C6": [0.98, -0.48, 0.26], "O266": [-1.02, 0.47, -1.0], "O234": [1.44, -0.09, -1.09], "C5": [-2.31, -0.59, 0.71], "Si4": [0.79, -2.37, 0.29], "C20": [-0.71, 2.17, 1.12], "Si23": [2.38, 0.21, 1.27], "Si182": [-2.08, 1.22, -1.91], "C39": [-0.69, -0.42, 2.97], "O248": [0.95, 2.74, -1.18], "Si196": [-0.54, 3.06, -0.55], "O213": [0.64, -2.82, -1.29], "C16": [-0.73, -2.98, 1.19], "Si3": [-2.33, -2.37, 0.4], "O264": [-1.74, 2.79, -1.61], "Si37": [-0.72, -2.27, 2.97], "O258": [-1.69, 0.79, -3.39], "Si50": [0.8, 0.19, 3.87], "Si17": [-3.82, 0.19, 1.33], "O243": [-3.64, 0.89, -1.64], "Si49": [-2.21, 0.2, 3.86]}}, "change of HSE06's formation energy in a cell of twice the area, eV": 0.05, "higher_forms_without_the_electronic_search": {"r²SCAN": [{"eV_higher": 1.64, "net_spin_moment_mu_B": 1, "new_bonds_angstrom": {"Si18–O266": 1.74, "Si182–O266": 1.79, "Si196–O266": 1.88}}]}}, {"charge": "−2", "formation_energy_eV": {"HSE06": 4.91, "HISS": 5.45, "r²SCAN": 3.8}, "in_HSE06": {"net_spin_moment_mu_B": 0, "atoms": [{"atom": "O266", "bonds_angstrom": {"Si182": 1.588, "Si18": 1.69}, "bond_angles_degrees": [129.7], "iao_charge": -0.94}, {"atom": "C5", "bonds_angstrom": {"Si3": 1.743, "Si17": 1.758, "Si18": 1.784}, "bond_angles_degrees": [117.3, 120.4, 121.2], "iao_charge": -1.26, "iao_charge_in_the_clean_stack": -1.11}, {"atom": "Si182", "bonds_angstrom": {"O266": 1.588, "O258": 1.607, "O243": 1.61, "O264": 1.635}, "bond_angles_degrees": [99.1, 101.4, 107.7, 111.1, 114.0, 123.4], "iao_charge": 1.82, "iao_charge_in_the_clean_stack": 1.67}, {"atom": "Si18", "bonds_angstrom": {"O266": 1.69, "C5": 1.784, "C20": 1.927, "C6": 1.933}, "bond_angles_degrees": [89.7, 95.1, 97.1, 114.5, 119.6, 124.5], "iao_charge": 1.23, "iao_charge_in_the_clean_stack": 1.03}, {"atom": "C39", "bonds_angstrom": {"Si50": 1.795, "Si37": 1.826, "Si49": 1.831}, "bond_angles_degrees": [109.7, 111.8, 112.9], "iao_charge": -1.16, "iao_charge_in_the_clean_stack": -1.05}], "new_bonds_angstrom": {"Si18–O266": 1.69, "Si182–O266": 1.59}, "broken_bonds_angstrom": {"C5–Si182": 3.21, "Si18–C39": 2.65}, "largest_move_of_a_host_atom_angstrom": {"within 5 Å": 1.33, "beyond": 0.3}, "localised_orbitals": [{"eV": 2.55, "spin": "both", "filling": 1.0, "share_on_the_near_atoms": 0.62, "largest_shares": {"C5": 0.47, "C39": 0.12}}], "included_correction_for_periodic_images_eV": 0.33, "near_atoms_angstrom": {"Si18": [-0.77, 0.32, 0.53], "C6": [0.96, -0.48, 0.24], "O266": [-0.9, 0.62, -1.13], "O234": [1.47, -0.12, -1.1], "C5": [-2.3, -0.59, 0.64], "Si4": [0.78, -2.37, 0.3], "C20": [-0.71, 2.16, 1.1], "Si23": [2.36, 0.2, 1.27], "Si182": [-2.08, 1.28, -1.95], "O248": [0.96, 2.76, -1.2], "Si196": [-0.54, 3.06, -0.57], "C39": [-0.67, -0.44, 3.07], "O213": [0.66, -2.83, -1.29], "C16": [-0.73, -2.99, 1.19], "Si3": [-2.32, -2.31, 0.39], "O264": [-1.76, 2.85, -1.66], "Si37": [-0.72, -2.26, 2.97], "O258": [-1.73, 0.81, -3.45], "Si17": [-3.75, 0.15, 1.31], "Si50": [0.8, 0.17, 3.89], "O243": [-3.64, 0.94, -1.69], "Si49": [-2.2, 0.18, 3.86]}}, "change of HSE06's formation energy in a cell of twice the area, eV": 0.14, "higher_forms_without_the_electronic_search": {"r²SCAN": [{"eV_higher": 0.25, "net_spin_moment_mu_B": 0, "new_bonds_angstrom": {"Si18–O266": 1.77, "Si182–O266": 1.72, "Si196–O266": 1.81}}, {"eV_higher": 0.42, "net_spin_moment_mu_B": 0, "new_bonds_angstrom": {"C6–C39": 1.81, "Si18–O266": 1.66, "Si23–O234": 1.85, "Si182–O266": 1.62}, "broken_bonds_angstrom": {"C5–Si182": 3.14, "C6–O234": 2.56, "Si18–C39": 2.63}}]}}], "to_add_to_HSE06's_formation_energies_eV": {"with O from amorphous SiO₂ that is in equilibrium with the element Si": 4.29}, "agreement_of_the_functionals": {"formation_energies_of_one_sign": "5 of 5"}, "run_times": ["r²SCAN relaxation in our DFT code, 30 runs (265 to 266 atoms): 40 to 516 s each on 16 vCPUs (AMD EPYC, AMD EPYC 9755, Intel Xeon, Intel Xeon 6975P-C).", "search of the defect's forms with the learned potential PET-MAD, 2 runs (266 atoms): 402 to 522 s each on 16 vCPUs (AMD EPYC).", "r²SCAN single point with a search for lower states in our DFT code, 6 runs (265 to 266 atoms): 91 to 312 s each on 16 vCPUs (AMD EPYC, AMD EPYC 9755, Intel Xeon).", "r²SCAN rough single points on the proposed forms in our DFT code, 8 runs (266 atoms): 57 to 230 s each on 16 vCPUs (AMD EPYC, Intel Xeon, Intel Xeon Platinum 8488C).", "relaxations with a learned potential, and not DFT, 10 runs (266 atoms): 4 to 29 s each on one shared H100.", "HSE06 relaxation in our DFT code, 8 runs (265 to 266 atoms): 244 to 767 s each on 16 vCPUs (AMD EPYC, Intel Xeon).", "HSE06 single point with a search for lower states in our DFT code (265 atoms): 29 s on one H200.", "HSE06 single point with a search for lower states in our DFT code, 12 runs (266 atoms): 430 to 3,185 s each on 32 vCPUs (AMD EPYC, Intel Xeon).", "HISS single point with a search for lower states in our DFT code, 5 runs (266 atoms): 423 to 997 s each on 32 vCPUs (AMD EPYC, Intel Xeon).", "HISS single point with a search for lower states in our DFT code (265 atoms): 60 s on one H100.", "TASK single point with a search for lower states in our DFT code, 6 runs (265 to 266 atoms): 78 to 506 s each on 16 vCPUs (AMD EPYC, Intel Xeon, Intel Xeon 6975P-C).", "HSE06 relaxation in our DFT code, 3 runs (530 to 531 atoms): 26 to 58 s each on one H100.", "HSE06 relaxation in our DFT code, 3 runs (531 atoms): 606 to 886 s each on 32 vCPUs (AMD EPYC, Intel Xeon)."]}